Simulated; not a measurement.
{"material": "amorphous Tb₀.₈Mg₀.₂O₁.₄ on GaN", "family": "amorphous insulators on GaN and silicon carbide", "design": {"channel": "GaN", "host": "Tb", "guest": "Mg", "share": 0.2, "nitrogen": 0}, "what": "one cell of amorphous Tb₀.₈Mg₀.₂O₁.₄", "formula": "Mg8Tb32O56", "method": "Quenched from the melt with the learned potential PET-MAD, which also gave the vibrations, and relaxed with its cell in r²SCAN (our DFT code). The gap with vibrations is from one snapshot, so its difference from the gap at rest is noisy. A gap is at Γ. It passes over one filled level for every 20 anions, and up to as many empty ones that are spread over fewer than ten atoms. The optical permittivity is from r²SCAN in VASP.", "check_against_measurements": {"summary": "Barriers for holes were compared with 18 photoemission values from three groups, mostly of simple oxides on GaN. A change of insulator within one group's values was 0.63 eV off, against 1.03 eV for predicting no change, but among the metal oxides alone it was hardly better than predicting no change. Barriers for electrons failed the same check (1.6 eV off, no better than no change), and oxynitrides, the interface's own dipole and the other properties are unchecked.", "properties": {"barrier for holes": {"bar": "missed, with an error in a change of 0.63 eV, where 0.5 was allowed and predicting no change gives 1.03", "least_change_taken_as_resolved": "0.65 eV"}}, "failed": {"barrier for electrons": "an error in a change of 1.63 eV, against a bar of 0.50 and 1.60 for predicting no change"}}, "known_limit": "Against 12 measured cases on GaN and SiC, ten of this method's conduction edges were within about 0.8 eV, as often high as low. MgO's was about 3 eV too low, and that of an oxide of Al and Ti 1.5 eV too high. So a change in the barrier for electrons between insulators was no better than predicting none. Where our DFT code holds a lanthanide's 4f shell in the core, it uses pslibrary's PAW files with an added f projector. That projector was set by agreement with VASP, so a repeat in VASP isn't wholly independent.", "caveats": ["The learned potential treated Tb as Y. DFT has Tb with its 4f shell in the core, so the edges leave out any 4f levels.", "By our own rule, a cell is partly crystallised if its cations' strongest Bragg peak is over half a perfect crystal's. Glassy ones have 0.15 to 0.4 of it, and some lie between.", "The hybrid's gaps of these glasses can miss those of real films by about 2 eV either way. Silica's is 9.9 eV against a measured 8.9 (Afanas'ev and Stesmans, 2000), and MgO's barriers on GaN are 2.3 eV for holes and 0.1 for electrons, against a measured 1.2 and 2.8 (Supardan and colleagues, 2019)."], "quench_ps": 13.8, "partly_crystallised": false, "density_g_cm3": 7.116, "optical_permittivity_zz": 3.641, "gap_ev": {"r2scan": 3.992, "hse06": 4.964, "dielectric_dependent_pbe0": 5.917, "dielectric_dependent_pbe0_with_vibrations": 5.6}, "cations": {"Mg": {"anions_around": 4.375, "median_bond_angstrom": 2.016}, "Tb": {"anions_around": 6.125, "median_bond_angstrom": 2.294}}, "largest_force_left_ev_angstrom": 0.044, "structure_from_learned_potential": {"lattice_angstrom": [[11.228, 0.0, 0.0], [0.0, 11.228, 0.0], [0.0, 0.0, 11.228]], "sites_fractional": [["O", 0.2295, 0.0045, 0.6925], ["O", 0.4642, 0.732, 0.6654], ["Mg", 0.9475, 0.3664, 0.9662], ["Mg", 0.5486, 0.2907, 0.586], ["O", 0.5202, 0.0157, 0.1265], ["Tb", 0.1524, 0.1214, 0.8321], ["Tb", 0.5509, 0.5792, 0.5499], ["O", 0.171, 0.4821, 0.5241], ["Tb", 0.6692, 0.3561, 0.0445], ["Tb", 0.7271, 0.5127, 0.316], ["O", 0.0818, 0.5969, 0.2937], ["Tb", 0.3207, 0.3842, 0.4133], ["O", 0.6127, 0.5039, 0.166], ["Mg", 0.7493, 0.9898, 0.4823], ["Tb", 0.4175, 0.1244, 0.9943], ["O", 0.8729, 0.5363, 0.4781], ["Tb", 0.7929, 0.3912, 0.584], ["O", 0.0111, 0.1123, 0.1794], ["O", 0.2672, 0.2404, 0.9405], ["O", 0.0887, 0.4479, 0.0367], ["Tb", 0.1108, 0.9051, 0.5809], ["O", 0.2434, 0.7802, 0.5023], ["Tb", 0.4526, 0.5915, 0.1031], ["Tb", 0.276, 0.632, 0.6375], ["Tb", 0.2592, 0.6558, 0.3384], ["O", 0.1609, 0.9128, 0.1959], ["Mg", 0.9712, 0.1374, 0.5142], ["O", 0.5277, 0.2748, 0.9485], ["O", 0.8864, 0.4041, 0.2608], ["O", 0.1663, 0.3029, 0.3198], ["Tb", 0.6005, 0.0579, 0.7203], ["O", 0.2337, 0.4938, 0.7705], ["Mg", 0.9112, 0.0695, 0.0333], ["Tb", 0.8482, 0.1963, 0.7802], ["Tb", 0.5131, 0.13, 0.2947], ["Tb", 0.6591, 0.938, 0.0038], ["O", 0.8536, 0.1003, 0.3907], ["Tb", 0.8444, 0.2174, 0.2343], ["O", 0.8405, 0.854, 0.4015], ["O", 0.5149, 0.4396, 0.6871], ["Tb", 0.7225, 0.6481, 0.0166], ["Tb", 0.1975, 0.5977, 0.9333], ["Tb", 0.4397, 0.8719, 0.463], ["Tb", 0.2458, 0.356, 0.1132], ["O", 0.0122, 0.9887, 0.9168], ["O", 0.7368, 0.7935, 0.8815], ["O", 0.5836, 0.7732, 0.0993], ["O", 0.3586, 0.9961, 0.336], ["O", 0.7061, 0.6174, 0.6723], ["O", 0.8328, 0.4892, 0.0132], ["O", 0.5156, 0.9664, 0.8725], ["O", 0.7594, 0.0458, 0.8621], ["O", 0.9594, 0.0571, 0.6718], ["O", 0.342, 0.477, 0.9932], ["Tb", 0.9713, 0.5767, 0.1364], ["Mg", 0.6321, 0.766, 0.7375], ["O", 0.655, 0.2448, 0.214], ["O", 0.4282, 0.2288, 0.4654], ["Tb", 0.6844, 0.8119, 0.2748], ["O", 0.2334, 0.2448, 0.6808], ["O", 0.2245, 0.7464, 0.7951], ["O", 0.5842, 0.5444, 0.9354], ["O", 0.019, 0.2747, 0.8317], ["Tb", 0.3597, 0.8861, 0.7803], ["Tb", 0.961, 0.9491, 0.2829], ["O", 0.6367, 0.4142, 0.4709], ["O", 0.7839, 0.381, 0.7763], ["O", 0.377, 0.5656, 0.4753], ["O", 0.9667, 0.3078, 0.5512], ["O", 0.425, 0.7529, 0.2941], ["O", 0.4508, 0.9806, 0.6193], ["O", 0.0856, 0.0278, 0.4312], ["O", 0.47, 0.2, 0.7209], ["O", 0.3492, 0.1911, 0.178], ["O", 0.333, 0.4891, 0.2429], ["Tb", 0.1965, 0.1023, 0.2801], ["Tb", 0.3904, 0.3591, 0.8242], ["O", 0.9715, 0.7901, 0.6487], ["O", 0.8122, 0.9569, 0.1402], ["O", 0.3003, 0.7286, 0.0577], ["Tb", 0.8804, 0.9007, 0.7818], ["O", 0.8055, 0.6689, 0.2019], ["Tb", 0.8277, 0.7149, 0.54], ["Tb", 0.38, 0.8803, 0.1634], ["Tb", 0.0283, 0.4394, 0.3955], ["Mg", 0.6506, 0.4924, 0.7882], ["O", 0.037, 0.7, 0.0028], ["O", 0.6577, 0.6787, 0.4166], ["O", 0.7107, 0.1956, 0.6201], ["O", 0.8423, 0.2327, 0.0219], ["Mg", 0.3491, 0.1302, 0.6143], ["O", 0.7205, 0.894, 0.64], ["O", 0.6031, 0.965, 0.3856], ["Tb", 0.1074, 0.3749, 0.682], ["Tb", 0.1361, 0.8635, 0.0106], ["O", 0.2781, 0.9843, 0.9442]]}, "structure_after_r2scan": {"lattice_angstrom": [[11.358, -0.06, 0.253], [-0.06, 11.325, -0.074], [0.253, -0.074, 11.211]], "sites_fractional": [["O", 0.2302, 0.0077, 0.6843], ["O", 0.4499, 0.7328, 0.6588], ["Mg", 0.9589, 0.361, 0.9804], ["Mg", 0.5507, 0.2895, 0.588], ["O", 0.5097, 0.0092, 0.1174], ["Tb", 0.1551, 0.1242, 0.8309], ["Tb", 0.5469, 0.5806, 0.5576], ["O", 0.1691, 0.4851, 0.5245], ["Tb", 0.6705, 0.3579, 0.043], ["Tb", 0.7261, 0.5095, 0.3188], ["O", 0.0874, 0.5937, 0.2975], ["Tb", 0.3229, 0.3814, 0.4176], ["O", 0.6094, 0.4949, 0.1758], ["Mg", 0.7409, 0.9844, 0.4726], ["Tb", 0.4148, 0.1313, 0.9979], ["O", 0.8712, 0.5389, 0.4808], ["Tb", 0.7909, 0.3912, 0.5863], ["O", 0.0077, 0.1167, 0.1761], ["O", 0.2643, 0.2405, 0.947], ["O", 0.0951, 0.4457, 0.0472], ["Tb", 0.1108, 0.9151, 0.57], ["O", 0.2425, 0.7818, 0.5018], ["Tb", 0.4648, 0.5937, 0.1029], ["Tb", 0.267, 0.6379, 0.64], ["Tb", 0.264, 0.6468, 0.3429], ["O", 0.1584, 0.9199, 0.1829], ["Mg", 0.9577, 0.1388, 0.5131], ["O", 0.5254, 0.2801, 0.949], ["O", 0.8864, 0.3987, 0.2682], ["O", 0.1692, 0.3038, 0.3233], ["Tb", 0.6044, 0.0568, 0.717], ["O", 0.2335, 0.4948, 0.7723], ["Mg", 0.9133, 0.0689, 0.0322], ["Tb", 0.8471, 0.2055, 0.788], ["Tb", 0.5087, 0.1252, 0.2936], ["Tb", 0.6592, 0.933, 0.0021], ["O", 0.8464, 0.0988, 0.3889], ["Tb", 0.8375, 0.2155, 0.2337], ["O", 0.833, 0.8522, 0.3939], ["O", 0.5197, 0.4364, 0.6931], ["Tb", 0.7445, 0.6492, 0.0106], ["Tb", 0.2032, 0.5945, 0.9428], ["Tb", 0.434, 0.8692, 0.4608], ["Tb", 0.25, 0.3591, 0.1201], ["O", 0.0145, 0.9888, 0.9119], ["O", 0.7525, 0.7954, 0.8797], ["O", 0.5988, 0.7645, 0.095], ["O", 0.3476, 0.9942, 0.3391], ["O", 0.6946, 0.6307, 0.6793], ["O", 0.8425, 0.4825, 0.0231], ["O", 0.5357, 0.9183, 0.8479], ["O", 0.7534, 0.0496, 0.8591], ["O", 0.9614, 0.0665, 0.6723], ["O", 0.3487, 0.478, 0.9944], ["Tb", 0.9743, 0.576, 0.146], ["Mg", 0.6273, 0.783, 0.7498], ["O", 0.6509, 0.2376, 0.2081], ["O", 0.4324, 0.2282, 0.4677], ["Tb", 0.6789, 0.804, 0.2728], ["O", 0.2399, 0.2512, 0.6808], ["O", 0.2204, 0.7512, 0.809], ["O", 0.5989, 0.5448, 0.9468], ["O", 0.0222, 0.276, 0.836], ["Tb", 0.36, 0.8876, 0.7717], ["Tb", 0.9554, 0.95, 0.2748], ["O", 0.6374, 0.4132, 0.475], ["O", 0.7796, 0.3885, 0.78], ["O", 0.3764, 0.5628, 0.4805], ["O", 0.9658, 0.3087, 0.5549], ["O", 0.4258, 0.7521, 0.2871], ["O", 0.4558, 0.984, 0.6126], ["O", 0.0736, 0.0315, 0.4239], ["O", 0.4671, 0.1935, 0.7273], ["O", 0.3506, 0.1913, 0.1799], ["O", 0.3389, 0.486, 0.2478], ["Tb", 0.1895, 0.1044, 0.2761], ["Tb", 0.3858, 0.3571, 0.8236], ["O", 0.9711, 0.7975, 0.637], ["O", 0.8114, 0.9579, 0.1355], ["O", 0.302, 0.7257, 0.0595], ["Tb", 0.8816, 0.9096, 0.7748], ["O", 0.8065, 0.6663, 0.2023], ["Tb", 0.822, 0.719, 0.5394], ["Tb", 0.3646, 0.8805, 0.1641], ["Tb", 0.0282, 0.4376, 0.3988], ["Mg", 0.6472, 0.4982, 0.7904], ["O", 0.0385, 0.6966, 0.0099], ["O", 0.6546, 0.6762, 0.4192], ["O", 0.7121, 0.2004, 0.6226], ["O", 0.844, 0.2294, 0.018], ["Mg", 0.3541, 0.1309, 0.6122], ["O", 0.7217, 0.8986, 0.6351], ["O", 0.5974, 0.9634, 0.3781], ["Tb", 0.1083, 0.3754, 0.6837], ["Tb", 0.1377, 0.861, 0.9934], ["O", 0.2849, 0.9886, 0.9349]]}, "run_times": ["r²SCAN and HSE06 on the channel's crystal in our DFT code (4 atoms): 11 s on 16 vCPUs (Intel Xeon).", "melt, quench and vibrations of the glass with PET-MAD, 6 runs (96 atoms): 1,300 to 1,656 s each on 4 vCPUs (AMD EPYC).", "r²SCAN relaxation of the glass in our DFT code, 6 runs (96 atoms): 92 to 637 s each on 16 vCPUs (AMD EPYC, Intel Xeon).", "levels of the glass in our DFT code, once with HSE06 and twice with dielectric-dependent PBE0, 6 runs (96 atoms): 209 to 349 s each on 16 vCPUs (AMD EPYC, Intel Xeon).", "melt and quench of the insulator on the channel with PET-MAD, 10 runs (285 atoms): 995 to 2,160 s each on 16 vCPUs (AMD EPYC, Intel Xeon).", "r²SCAN relaxation of the stack in our DFT code, 10 runs (375 atoms): 331 to 1,245 s each on 16 vCPUs (AMD EPYC, Intel Xeon)."]}